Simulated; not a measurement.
{"formula": "SrZrN2", "space_group": "R-3m", "property": "spin–orbit splittings at the band edges", "method": {"name": "r²SCAN with spin–orbit coupling", "program": "dft", "known_error": "In our tests on 11 semiconductors with no atom heavier than tellurium, r²SCAN's split-off energies were typically 5% under the measured ones (in Carrier and Wei, arXiv:cond-mat/0403409), while its gaps are usually too narrow, and its spin splittings have had only one test against measurement (Sakano et al., arXiv:1205.3005)."}, "notes": ["The bands, and so the gap, were made self-consistent with spin–orbit coupling, with no atom moved.", "The crystal has an inversion, which with time reversal keeps every level twofold, so no band's spins are split.", "Coordinates of k are in the reciprocal axes of the conventional cell."], "structure": {"cell": {"a": 3.373, "c": 17.751}, "sites": [["Sr", "3a", 0, 0, 0], ["Zr", "3b", 0, 0, 0.5], ["N", "6c", 0, 0, 0.2335]], "relaxed_in": "r²SCAN", "starting_structure": "a calculated one from the Materials Project"}, "values": {"r²SCAN_gap_without_the_coupling_eV": 0.63, "r²SCAN_gap_with_the_coupling_eV": 0.61, "valence_top_at": "Γ", "conduction_bottom_at": "zone-boundary point k = (0, 0.5, 1)", "valence_spin_splitting_meV": 0, "valence_spin_splitting_coefficient_α_eV_Å": 0, "conduction_spin_splitting_meV": 0, "conduction_spin_splitting_coefficient_α_eV_Å": 0}, "ground_state": {"method": "r²SCAN", "program": "dft", "energy_above_hull_meV_per_atom": 0, "magnetic_order": "none"}, "notes_on_the_results": {"notes": ["Without the coupling, the valence edge at Γ has three levels within 211 meV. With it, the second pair of levels there lies 37 meV lower than the first, and the third 233 meV lower. The closest fit to one threefold level has a split-off energy of 59 meV. That doesn't count as a value, since unrelated levels can fit an energy so far under their spread by chance.", "Without the coupling, the conduction edge isn't a threefold level that lies clear of the other bands, so it gets no split-off energy.", "The remaining notes are on the crystal's structure and ground state.", "At its size, the gap in r²SCAN is typically 20 to 40% too narrow, by our tests, and can be under half the real one."]}, "run_times": {"this_property": ["r²SCAN+SOC single point with band energies (4 atoms, 256 k-points, with a search for the band edges): 22 s on 4 vCPUs (AMD EPYC)."]}}